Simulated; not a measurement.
{"material": "amorphous Ti₀.₈Y₀.₂O₁.₆₃N₀.₁₈ on 4H-SiC", "family": "amorphous insulators on GaN and silicon carbide", "design": {"channel": "4H-SiC", "host": "Ti", "guest": "Y", "share": 0.2, "nitrogen": 0.1}, "what": "one periodic stack of amorphous Ti₀.₈Y₀.₂O₁.₆₃N₀.₁₈ and 4H-SiC(0001), with two interfaces", "formula": "Ti28Y7C120H24N7O68Si120", "method": "Quenched from the melt with the learned potential PET-MAD, and partly relaxed in r²SCAN with the channel's inner planes held. The barriers use this stack's line-up, HSE06 edges for the channel, and dielectric-dependent PBE0 edges for the vibrating glass. The channel is two mirrored halves, whose backs are capped with hydrogen and face each other across a gap.", "check_against_measurements": {"summary": "Barriers for holes were compared with 18 photoemission values from three groups, mostly of simple oxides on GaN. A change of insulator within one group's values was 0.63 eV off, against 1.03 eV for predicting no change, but among the metal oxides alone it was hardly better than predicting no change. Barriers for electrons failed the same check (1.6 eV off, no better than no change), and oxynitrides, the interface's own dipole and the other properties are unchecked.", "properties": {"barrier for holes": {"bar": "missed, with an error in a change of 0.63 eV, where 0.5 was allowed and predicting no change gives 1.03", "least_change_taken_as_resolved": "0.65 eV"}}, "failed": {"barrier for electrons": "an error in a change of 1.63 eV, against a bar of 0.50 and 1.60 for predicting no change"}}, "known_limit": "Against 12 measured cases on GaN and SiC, ten of this method's conduction edges were within about 0.8 eV, as often high as low. MgO's was about 3 eV too low, and that of an oxide of Al and Ti 1.5 eV too high. So a change in the barrier for electrons between insulators was no better than predicting none.", "caveats": ["By our own rule, a cell is partly crystallised if its cations' strongest Bragg peak is over half a perfect crystal's. Glassy ones have 0.15 to 0.4 of it, and some lie between.", "The hybrid's gaps of these glasses can miss those of real films by about 2 eV either way. Silica's is 9.9 eV against a measured 8.9 (Afanas'ev and Stesmans, 2000), and MgO's barriers on GaN are 2.3 eV for holes and 0.1 for electrons, against a measured 1.2 and 2.8 (Supardan and colleagues, 2019)."], "quench_ps": 14.1, "partly_crystallised": false, "strongest_bragg_peak_of_the_cations": 0.35, "barriers_ev": {"electrons": -0.692, "holes": 1.496}, "r2scan_gap_at_one_k_point_ev": 1.317, "largest_force_left_ev_angstrom": 0.05, "structure_from_learned_potential": {"lattice_angstrom": [[9.228, 5.328, 0.0], [-9.228, 5.328, 0.0], [0.0, 0.0, 43.321]], "sites_fractional": [["Si", 0.0018, 0.5038, 0.6338], ["Si", 0.1637, 0.8338, 0.6333], ["Si", 0.9972, 0.9973, 0.6337], ["Si", 0.1666, 0.3341, 0.6338], ["Si", 0.331, 0.6686, 0.6319], ["Si", 0.3327, 0.1635, 0.6342], ["Si", 0.4967, 0.5013, 0.6328], ["Si", 0.6619, 0.8351, 0.6324], ["Si", 0.499, 0.0009, 0.6321], ["Si", 0.6651, 0.3319, 0.6325], ["Si", 0.8271, 0.6668, 0.6347], ["Si", 0.8285, 0.166, 0.6322], ["C", 0.1651, 0.6683, 0.6177], ["C", 0.3318, 0.9991, 0.6181], ["C", 0.1655, 0.166, 0.6197], ["C", 0.3303, 0.4999, 0.6184], ["C", 0.4971, 0.8346, 0.6173], ["C", 0.498, 0.3335, 0.6191], ["C", 0.6635, 0.6674, 0.6185], ["C", 0.8324, 0.0004, 0.6185], ["C", 0.6642, 0.1664, 0.6172], ["C", 0.832, 0.5014, 0.6197], ["C", 0.9954, 0.8312, 0.619], ["C", 0.9991, 0.3338, 0.6194], ["Si", 0.1664, 0.6671, 0.5746], ["Si", 0.333, 0.9997, 0.5747], ["Si", 0.1665, 0.1664, 0.5752], ["Si", 0.3326, 0.4998, 0.5746], ["Si", 0.4993, 0.8336, 0.5742], ["Si", 0.4994, 0.3331, 0.575], ["Si", 0.6663, 0.6668, 0.5748], ["Si", 0.8333, 0.9999, 0.5747], ["Si", 0.666, 0.1665, 0.5741], ["Si", 0.8334, 0.5007, 0.5753], ["Si", 0.9989, 0.8327, 0.5751], ["Si", 0.0002, 0.3337, 0.5751], ["C", 0.1667, 0.5, 0.5601], ["C", 0.3333, 0.8333, 0.5601], ["C", 0.1667, 1.0, 0.5601], ["C", 0.3333, 0.3333, 0.5601], ["C", 0.5, 0.6667, 0.5601], ["C", 0.5, 0.1667, 0.5601], ["C", 0.6667, 0.5, 0.5601], ["C", 0.8333, 0.8333, 0.5601], ["C", 0.6667, 1.0, 0.5601], ["C", 0.8333, 0.3333, 0.5601], ["C", 0.0, 0.6667, 0.5601], ["C", 0.0, 0.1667, 0.5601], ["Si", 0.1667, 0.5, 0.5163], ["Si", 0.3333, 0.8333, 0.5163], ["Si", 0.1667, 1.0, 0.5163], ["Si", 0.3333, 0.3333, 0.5163], ["Si", 0.5, 0.6667, 0.5163], ["Si", 0.5, 0.1667, 0.5163], ["Si", 0.6667, 0.5, 0.5163], ["Si", 0.8333, 0.8333, 0.5163], ["Si", 0.6667, 1.0, 0.5163], ["Si", 0.8333, 0.3333, 0.5163], ["Si", 0.0, 0.6667, 0.5163], ["Si", 0.0, 0.1667, 0.5163], ["C", 0.1667, 0.6667, 0.5018], ["C", 0.3333, 0.0, 0.5018], ["C", 0.1667, 0.1667, 0.5018], ["C", 0.3333, 0.5, 0.5018], ["C", 0.5, 0.8333, 0.5018], ["C", 0.5, 0.3333, 0.5018], ["C", 0.6667, 0.6667, 0.5018], ["C", 0.8333, 0.0, 0.5018], ["C", 0.6667, 0.1667, 0.5018], ["C", 0.8333, 0.5, 0.5018], ["C", 0.0, 0.8333, 0.5018], ["C", 0.0, 0.3333, 0.5018], ["Si", 0.1667, 0.6667, 0.4582], ["Si", 0.3333, 0.0, 0.4582], ["Si", 0.1667, 0.1667, 0.4582], ["Si", 0.3333, 0.5, 0.4582], ["Si", 0.5, 0.8333, 0.4582], ["Si", 0.5, 0.3333, 0.4582], ["Si", 0.6667, 0.6667, 0.4582], ["Si", 0.8333, 0.0, 0.4582], ["Si", 0.6667, 0.1667, 0.4582], ["Si", 0.8333, 0.5, 0.4582], ["Si", 0.0, 0.8333, 0.4582], ["Si", 0.0, 0.3333, 0.4582], ["C", 1.0, 0.5, 0.4438], ["C", 0.1667, 0.8333, 0.4438], ["C", 0.0, 0.0, 0.4438], ["C", 0.1667, 0.3333, 0.4438], ["C", 0.3333, 0.6667, 0.4438], ["C", 0.3333, 0.1667, 0.4438], ["C", 0.5, 0.5, 0.4438], ["C", 0.6667, 0.8333, 0.4438], ["C", 0.5, 1.0, 0.4438], ["C", 0.6667, 0.3333, 0.4438], ["C", 0.8333, 0.6667, 0.4438], ["C", 0.8333, 0.1667, 0.4438], ["Si", 1.0, 0.5, 0.4001], ["Si", 0.1667, 0.8333, 0.4001], ["Si", 0.0, 0.0, 0.4001], ["Si", 0.1667, 0.3333, 0.4001], ["Si", 0.3333, 0.6667, 0.4001], ["Si", 0.3333, 0.1667, 0.4001], ["Si", 0.5, 0.5, 0.4001], ["Si", 0.6667, 0.8333, 0.4001], ["Si", 0.5, 1.0, 0.4001], ["Si", 0.6667, 0.3333, 0.4001], ["Si", 0.8333, 0.6667, 0.4001], ["Si", 0.8333, 0.1667, 0.4001], ["C", 0.1667, 0.6667, 0.3855], ["C", 0.3333, 0.0, 0.3855], ["C", 0.1667, 0.1667, 0.3855], ["C", 0.3333, 0.5, 0.3855], ["C", 0.5, 0.8333, 0.3855], ["C", 0.5, 0.3333, 0.3855], ["C", 0.6667, 0.6667, 0.3855], ["C", 0.8333, 0.0, 0.3855], ["C", 0.6667, 0.1667, 0.3855], ["C", 0.8333, 0.5, 0.3855], ["C", 0.0, 0.8333, 0.3855], ["C", 0.0, 0.3333, 0.3855], ["H", 0.1667, 0.6667, 0.3608], ["H", 0.3333, 0.0, 0.3608], ["H", 0.1667, 0.1667, 0.3608], ["H", 0.3333, 0.5, 0.3608], ["H", 0.5, 0.8333, 0.3608], ["H", 0.5, 0.3333, 0.3608], ["H", 0.6667, 0.6667, 0.3608], ["H", 0.8333, 0.0, 0.3608], ["H", 0.6667, 0.1667, 0.3608], ["H", 0.8333, 0.5, 0.3608], ["H", 0.0, 0.8333, 0.3608], ["H", 0.0, 0.3333, 0.3608], ["Si", 0.0062, 0.5134, 0.9996], ["Si", 0.1692, 0.8419, 0.0008], ["Si", 0.9986, 0.0035, 0.001], ["Si", 0.1695, 0.3366, 0.001], ["Si", 0.3381, 0.6728, 0.9997], ["Si", 0.337, 0.1723, 0.9994], ["Si", 0.4995, 0.5031, 0.9988], ["Si", 0.6654, 0.8372, 0.9998], ["Si", 0.5017, 0.0041, 0.0001], ["Si", 0.6756, 0.3405, 0.9985], ["Si", 0.8366, 0.6769, 0.999], ["Si", 0.8363, 0.1739, 0.0002], ["C", 0.1723, 0.6747, 0.0143], ["C", 0.3359, 0.0066, 0.0147], ["C", 0.1687, 0.1693, 0.0147], ["C", 0.3351, 0.5038, 0.0144], ["C", 0.5017, 0.8374, 0.0149], ["C", 0.5054, 0.339, 0.0131], ["C", 0.6665, 0.6696, 0.0135], ["C", 0.8317, 0.0041, 0.0148], ["C", 0.67, 0.1726, 0.0144], ["C", 0.8372, 0.5088, 0.0136], ["C", 0.0007, 0.8384, 0.0152], ["C", 0.0039, 0.3421, 0.014], ["Si", 0.1677, 0.6678, 0.058], ["Si", 0.3337, 0.0014, 0.058], ["Si", 0.1672, 0.1668, 0.0582], ["Si", 0.3338, 0.5006, 0.0581], ["Si", 0.5004, 0.834, 0.0581], ["Si", 0.5012, 0.3344, 0.0574], ["Si", 0.6665, 0.6668, 0.0576], ["Si", 0.8325, 0.0005, 0.0582], ["Si", 0.6672, 0.1677, 0.0579], ["Si", 0.8337, 0.5015, 0.0576], ["Si", 0.9998, 0.8339, 0.0583], ["Si", 0.0006, 0.3351, 0.0579], ["C", 0.1667, 0.5, 0.0725], ["C", 0.3333, 0.8333, 0.0725], ["C", 0.1667, 1.0, 0.0725], ["C", 0.3333, 0.3333, 0.0725], ["C", 0.5, 0.6667, 0.0725], ["C", 0.5, 0.1667, 0.0725], ["C", 0.6667, 0.5, 0.0725], ["C", 0.8333, 0.8333, 0.0725], ["C", 0.6667, 1.0, 0.0725], ["C", 0.8333, 0.3333, 0.0725], ["C", 0.0, 0.6667, 0.0725], ["C", 0.0, 0.1667, 0.0725], ["Si", 0.1667, 0.5, 0.1162], ["Si", 0.3333, 0.8333, 0.1162], ["Si", 0.1667, 1.0, 0.1162], ["Si", 0.3333, 0.3333, 0.1162], ["Si", 0.5, 0.6667, 0.1162], ["Si", 0.5, 0.1667, 0.1162], ["Si", 0.6667, 0.5, 0.1162], ["Si", 0.8333, 0.8333, 0.1162], ["Si", 0.6667, 1.0, 0.1162], ["Si", 0.8333, 0.3333, 0.1162], ["Si", 0.0, 0.6667, 0.1162], ["Si", 0.0, 0.1667, 0.1162], ["C", 0.1667, 0.6667, 0.1308], ["C", 0.3333, 0.0, 0.1308], ["C", 0.1667, 0.1667, 0.1308], ["C", 0.3333, 0.5, 0.1308], ["C", 0.5, 0.8333, 0.1308], ["C", 0.5, 0.3333, 0.1308], ["C", 0.6667, 0.6667, 0.1308], ["C", 0.8333, 0.0, 0.1308], ["C", 0.6667, 0.1667, 0.1308], ["C", 0.8333, 0.5, 0.1308], ["C", 0.0, 0.8333, 0.1308], ["C", 0.0, 0.3333, 0.1308], ["Si", 0.1667, 0.6667, 0.1744], ["Si", 0.3333, 0.0, 0.1744], ["Si", 0.1667, 0.1667, 0.1744], ["Si", 0.3333, 0.5, 0.1744], ["Si", 0.5, 0.8333, 0.1744], ["Si", 0.5, 0.3333, 0.1744], ["Si", 0.6667, 0.6667, 0.1744], ["Si", 0.8333, 0.0, 0.1744], ["Si", 0.6667, 0.1667, 0.1744], ["Si", 0.8333, 0.5, 0.1744], ["Si", 0.0, 0.8333, 0.1744], ["Si", 0.0, 0.3333, 0.1744], ["C", 1.0, 0.5, 0.1888], ["C", 0.1667, 0.8333, 0.1888], ["C", 0.0, 0.0, 0.1888], ["C", 0.1667, 0.3333, 0.1888], ["C", 0.3333, 0.6667, 0.1888], ["C", 0.3333, 0.1667, 0.1888], ["C", 0.5, 0.5, 0.1888], ["C", 0.6667, 0.8333, 0.1888], ["C", 0.5, 1.0, 0.1888], ["C", 0.6667, 0.3333, 0.1888], ["C", 0.8333, 0.6667, 0.1888], ["C", 0.8333, 0.1667, 0.1888], ["Si", 1.0, 0.5, 0.2325], ["Si", 0.1667, 0.8333, 0.2325], ["Si", 0.0, 0.0, 0.2325], ["Si", 0.1667, 0.3333, 0.2325], ["Si", 0.3333, 0.6667, 0.2325], ["Si", 0.3333, 0.1667, 0.2325], ["Si", 0.5, 0.5, 0.2325], ["Si", 0.6667, 0.8333, 0.2325], ["Si", 0.5, 1.0, 0.2325], ["Si", 0.6667, 0.3333, 0.2325], ["Si", 0.8333, 0.6667, 0.2325], ["Si", 0.8333, 0.1667, 0.2325], ["C", 0.1667, 0.6667, 0.247], ["C", 0.3333, 0.0, 0.247], ["C", 0.1667, 0.1667, 0.247], ["C", 0.3333, 0.5, 0.247], ["C", 0.5, 0.8333, 0.247], ["C", 0.5, 0.3333, 0.247], ["C", 0.6667, 0.6667, 0.247], ["C", 0.8333, 0.0, 0.247], ["C", 0.6667, 0.1667, 0.247], ["C", 0.8333, 0.5, 0.247], ["C", 0.0, 0.8333, 0.247], ["C", 0.0, 0.3333, 0.247], ["H", 0.1667, 0.6667, 0.2717], ["H", 0.3333, 0.0, 0.2717], ["H", 0.1667, 0.1667, 0.2717], ["H", 0.3333, 0.5, 0.2717], ["H", 0.5, 0.8333, 0.2717], ["H", 0.5, 0.3333, 0.2717], ["H", 0.6667, 0.6667, 0.2717], ["H", 0.8333, 0.0, 0.2717], ["H", 0.6667, 0.1667, 0.2717], ["H", 0.8333, 0.5, 0.2717], ["H", 0.0, 0.8333, 0.2717], ["H", 0.0, 0.3333, 0.2717], ["O", 0.6113, 0.6791, 0.7784], ["Y", 0.8689, 0.6471, 0.8603], ["O", 0.6443, 0.841, 0.6694], ["Ti", 0.4991, 0.8154, 0.6978], ["O", 0.0896, 0.7671, 0.8426], ["Ti", 0.6398, 0.5654, 0.7034], ["O", 0.0722, 0.0921, 0.799], ["O", 0.1714, 0.2726, 0.7329], ["N", 0.2016, 0.4261, 0.7919], ["O", 0.1894, 0.7592, 0.9066], ["O", 0.5093, 0.0084, 0.671], ["O", 0.9251, 0.8993, 0.8486], ["Y", 0.2488, 0.7056, 0.8629], ["O", 0.999, 0.1799, 0.8627], ["O", 0.335, 0.1453, 0.6714], ["O", 0.9033, 0.9582, 0.7278], ["Ti", 0.8237, 0.18, 0.8882], ["Ti", 0.3106, 0.998, 0.6998], ["O", 0.9049, 0.5658, 0.9079], ["O", 0.8128, 0.2283, 0.7278], ["O", 0.3539, 0.6751, 0.9621], ["O", 0.3101, 0.3414, 0.8543], ["N", 0.9724, 0.0038, 0.962], ["O", 0.576, 0.0991, 0.7906], ["O", 0.9757, 0.8455, 0.9071], ["O", 0.6476, 0.034, 0.9026], ["O", 0.3279, 0.485, 0.9104], ["O", 0.8771, 0.2577, 0.7985], ["Ti", 0.1799, 0.3573, 0.8765], ["O", 0.1717, 0.3197, 0.9629], ["O", 0.4906, 0.5041, 0.6707], ["N", 0.223, 0.5433, 0.7238], ["O", 0.7861, 0.7094, 0.7303], ["O", 0.3824, 0.3003, 0.7797], ["Ti", 0.2261, 0.5826, 0.7652], ["O", 0.8081, 0.6688, 0.673], ["O", 0.4413, 0.0757, 0.8808], ["O", 0.478, 0.4963, 0.9603], ["Y", 0.9707, 0.1584, 0.7033], ["O", 0.6984, 0.4498, 0.7246], ["Ti", 0.9795, 0.856, 0.7062], ["Y", 0.5288, 0.1512, 0.9285], ["O", 0.9907, 0.9913, 0.6718], ["O", 0.5368, 0.6773, 0.7179], ["N", 0.5125, 0.1495, 0.7269], ["O", 0.0219, 0.5218, 0.6712], ["Y", 0.8539, 0.0457, 0.8213], ["O", 0.4477, 0.3009, 0.9055], ["Ti", 0.6934, 0.2923, 0.8179], ["Y", 0.8662, 0.5915, 0.762], ["Ti", 0.3955, 0.9302, 0.7948], ["O", 0.4996, 0.0041, 0.9635], ["O", 0.6509, 0.61, 0.8484], ["Y", 0.4745, 0.5044, 0.8119], ["O", 0.8567, 0.4594, 0.8307], ["O", 0.3657, 0.7628, 0.7779], ["O", 0.1983, 0.061, 0.8599], ["Ti", 0.5319, 0.3138, 0.7468], ["O", 0.8806, 0.0273, 0.9095], ["O", 0.8574, 0.1936, 0.9624], ["N", 0.616, 0.9474, 0.7281], ["O", 0.0073, 0.5378, 0.9618], ["Ti", 0.0539, 0.7376, 0.9304], ["O", 0.9867, 0.3287, 0.9125], ["O", 0.1614, 0.2072, 0.9094], ["O", 0.5375, 0.2922, 0.8373], ["O", 0.6512, 0.7119, 0.9096], ["Ti", 0.658, 0.1783, 0.6964], ["O", 0.1715, 0.334, 0.6727], ["Ti", 0.194, 0.2519, 0.7751], ["O", 0.3325, 0.6743, 0.6698], ["O", 0.333, 0.8378, 0.7144], ["Ti", 0.1495, 0.675, 0.6973], ["Ti", 0.0003, 0.1681, 0.9406], ["O", 0.1119, 0.4651, 0.8537], ["Ti", 0.873, 0.4083, 0.9308], ["N", 0.7239, 0.1618, 0.8496], ["Ti", 0.3918, 0.2093, 0.8665], ["Ti", 0.3409, 0.3364, 0.9343], ["Ti", 0.8212, 0.8428, 0.9362], ["Ti", 0.4672, 0.6736, 0.9301], ["O", 0.4446, 0.7613, 0.8966], ["O", 0.6718, 0.3823, 0.7812], ["O", 0.8149, 0.164, 0.6699], ["Ti", 0.023, 0.4234, 0.8123], ["O", 0.7376, 0.2919, 0.9035], ["O", 0.0217, 0.6919, 0.7235], ["O", 0.4115, 0.6272, 0.8446], ["O", 0.9312, 0.7716, 0.7949], ["O", 0.8465, 0.7044, 0.9608], ["O", 0.4544, 0.4129, 0.7242], ["Ti", 0.5613, 0.9993, 0.8641], ["Ti", 0.0306, 0.0168, 0.8803], ["O", 0.6653, 0.3167, 0.6703], ["O", 0.6968, 0.343, 0.9605], ["Ti", 0.3037, 0.4416, 0.7059], ["O", 0.2456, 0.9592, 0.7926], ["N", 0.1594, 0.8367, 0.6729], ["Ti", 0.692, 0.0911, 0.7566], ["O", 0.35, 0.192, 0.9613], ["O", 0.755, 0.9775, 0.7766], ["O", 0.1613, 0.9827, 0.7227], ["O", 0.0524, 0.5595, 0.7821], ["Ti", 0.0789, 0.9047, 0.8155], ["O", 0.1604, 0.8465, 0.9636], ["Ti", 0.6919, 0.8118, 0.7482], ["O", 0.4033, 0.8936, 0.8355], ["O", 0.662, 0.8929, 0.8506], ["O", 0.6593, 0.8227, 0.9614], ["Ti", 0.5753, 0.7142, 0.8672]]}, "structure_after_r2scan": {"lattice_angstrom": [[9.228, 5.328, 0.0], [-9.228, 5.328, 0.0], [0.0, 0.0, 43.321]], "sites_fractional": [["Si", 0.0015, 0.5001, 0.6331], ["Si", 0.162, 0.8311, 0.6321], ["Si", 0.9959, 0.9937, 0.6333], ["Si", 0.1638, 0.3294, 0.6335], ["Si", 0.3305, 0.6678, 0.631], ["Si", 0.3302, 0.1606, 0.6342], ["Si", 0.4936, 0.4957, 0.6328], ["Si", 0.6579, 0.8322, 0.6335], ["Si", 0.5001, 0.0038, 0.6326], ["Si", 0.6641, 0.3331, 0.6317], ["Si", 0.8272, 0.6635, 0.6337], ["Si", 0.8278, 0.1664, 0.6323], ["C", 0.164, 0.6661, 0.6171], ["C", 0.3308, 0.9976, 0.6182], ["C", 0.164, 0.163, 0.6193], ["C", 0.3289, 0.4976, 0.6186], ["C", 0.4969, 0.8353, 0.6175], ["C", 0.4956, 0.3304, 0.6186], ["C", 0.6615, 0.665, 0.6193], ["C", 0.8296, 0.9981, 0.6194], ["C", 0.6646, 0.1677, 0.6172], ["C", 0.8325, 0.4999, 0.6189], ["C", 0.9941, 0.8289, 0.6183], ["C", 0.9983, 0.3313, 0.6189], ["Si", 0.1662, 0.6667, 0.5742], ["Si", 0.333, 0.9995, 0.5746], ["Si", 0.1663, 0.1659, 0.5751], ["Si", 0.3323, 0.4991, 0.5747], ["Si", 0.4995, 0.8341, 0.5743], ["Si", 0.4988, 0.3324, 0.5748], ["Si", 0.6658, 0.6665, 0.5751], ["Si", 0.8326, 0.9995, 0.5751], ["Si", 0.6662, 0.1667, 0.5741], ["Si", 0.8336, 0.5003, 0.5749], ["Si", 0.9987, 0.8322, 0.5746], ["Si", 1.0, 0.3329, 0.5749], ["C", 0.1667, 0.5, 0.5601], ["C", 0.3333, 0.8333, 0.5601], ["C", 0.1667, 1.0, 0.5601], ["C", 0.3333, 0.3333, 0.5601], ["C", 0.5, 0.6667, 0.5601], ["C", 0.5, 0.1667, 0.5601], ["C", 0.6667, 0.5, 0.5601], ["C", 0.8333, 0.8333, 0.5601], ["C", 0.6667, 1.0, 0.5601], ["C", 0.8333, 0.3333, 0.5601], ["C", 0.0, 0.6667, 0.5601], ["C", 0.0, 0.1667, 0.5601], ["Si", 0.1667, 0.5, 0.5163], ["Si", 0.3333, 0.8333, 0.5163], ["Si", 0.1667, 1.0, 0.5163], ["Si", 0.3333, 0.3333, 0.5163], ["Si", 0.5, 0.6667, 0.5163], ["Si", 0.5, 0.1667, 0.5163], ["Si", 0.6667, 0.5, 0.5163], ["Si", 0.8333, 0.8333, 0.5163], ["Si", 0.6667, 1.0, 0.5163], ["Si", 0.8333, 0.3333, 0.5163], ["Si", 0.0, 0.6667, 0.5163], ["Si", 0.0, 0.1667, 0.5163], ["C", 0.1667, 0.6667, 0.5018], ["C", 0.3333, 0.0, 0.5018], ["C", 0.1667, 0.1667, 0.5018], ["C", 0.3333, 0.5, 0.5018], ["C", 0.5, 0.8333, 0.5018], ["C", 0.5, 0.3333, 0.5018], ["C", 0.6667, 0.6667, 0.5018], ["C", 0.8333, 0.0, 0.5018], ["C", 0.6667, 0.1667, 0.5018], ["C", 0.8333, 0.5, 0.5018], ["C", 0.0, 0.8333, 0.5018], ["C", 0.0, 0.3333, 0.5018], ["Si", 0.1667, 0.6667, 0.4582], ["Si", 0.3333, 0.0, 0.4582], ["Si", 0.1667, 0.1667, 0.4582], ["Si", 0.3333, 0.5, 0.4582], ["Si", 0.5, 0.8333, 0.4582], ["Si", 0.5, 0.3333, 0.4582], ["Si", 0.6667, 0.6667, 0.4582], ["Si", 0.8333, 0.0, 0.4582], ["Si", 0.6667, 0.1667, 0.4582], ["Si", 0.8333, 0.5, 0.4582], ["Si", 0.0, 0.8333, 0.4582], ["Si", 0.0, 0.3333, 0.4582], ["C", 1.0, 0.5, 0.4438], ["C", 0.1667, 0.8333, 0.4438], ["C", 0.0, 0.0, 0.4438], ["C", 0.1667, 0.3333, 0.4438], ["C", 0.3333, 0.6667, 0.4438], ["C", 0.3333, 0.1667, 0.4438], ["C", 0.5, 0.5, 0.4438], ["C", 0.6667, 0.8333, 0.4438], ["C", 0.5, 1.0, 0.4438], ["C", 0.6667, 0.3333, 0.4438], ["C", 0.8333, 0.6667, 0.4438], ["C", 0.8333, 0.1667, 0.4438], ["Si", 1.0, 0.5, 0.4001], ["Si", 0.1667, 0.8333, 0.4001], ["Si", 0.0, 0.0, 0.4001], ["Si", 0.1667, 0.3333, 0.4001], ["Si", 0.3333, 0.6667, 0.4001], ["Si", 0.3333, 0.1667, 0.4001], ["Si", 0.5, 0.5, 0.4001], ["Si", 0.6667, 0.8333, 0.4001], ["Si", 0.5, 1.0, 0.4001], ["Si", 0.6667, 0.3333, 0.4001], ["Si", 0.8333, 0.6667, 0.4001], ["Si", 0.8333, 0.1667, 0.4001], ["C", 0.1667, 0.6667, 0.3855], ["C", 0.3333, 0.0, 0.3855], ["C", 0.1667, 0.1667, 0.3855], ["C", 0.3333, 0.5, 0.3855], ["C", 0.5, 0.8333, 0.3855], ["C", 0.5, 0.3333, 0.3855], ["C", 0.6667, 0.6667, 0.3855], ["C", 0.8333, 0.0, 0.3855], ["C", 0.6667, 0.1667, 0.3855], ["C", 0.8333, 0.5, 0.3855], ["C", 0.0, 0.8333, 0.3855], ["C", 0.0, 0.3333, 0.3855], ["H", 0.1667, 0.6667, 0.3608], ["H", 0.3333, 0.0, 0.3608], ["H", 0.1667, 0.1667, 0.3608], ["H", 0.3333, 0.5, 0.3608], ["H", 0.5, 0.8333, 0.3608], ["H", 0.5, 0.3333, 0.3608], ["H", 0.6667, 0.6667, 0.3608], ["H", 0.8333, 0.0, 0.3608], ["H", 0.6667, 0.1667, 0.3608], ["H", 0.8333, 0.5, 0.3608], ["H", 0.0, 0.8333, 0.3608], ["H", 0.0, 0.3333, 0.3608], ["Si", 0.0065, 0.5083, 0.9997], ["Si", 0.1694, 0.8371, 0.0005], ["Si", 0.9991, 0.9987, 0.0012], ["Si", 0.1703, 0.3321, 0.0007], ["Si", 0.3386, 0.6685, 0.9994], ["Si", 0.338, 0.1679, 0.9997], ["Si", 0.5001, 0.499, 0.9988], ["Si", 0.6658, 0.8326, 0.9997], ["Si", 0.5018, 0.9985, 0.0003], ["Si", 0.6755, 0.3351, 0.9986], ["Si", 0.837, 0.6715, 0.9995], ["Si", 0.8371, 0.1699, 1.0], ["C", 0.1727, 0.6705, 0.014], ["C", 0.3361, 0.0022, 0.0145], ["C", 0.1694, 0.1657, 0.0146], ["C", 0.3353, 0.4999, 0.0141], ["C", 0.5021, 0.8329, 0.0148], ["C", 0.5061, 0.3356, 0.013], ["C", 0.6671, 0.6658, 0.0135], ["C", 0.8321, 0.0006, 0.0145], ["C", 0.6701, 0.168, 0.0142], ["C", 0.8373, 0.504, 0.0136], ["C", 0.0017, 0.8342, 0.0152], ["C", 0.0047, 0.3381, 0.0137], ["Si", 0.1679, 0.6672, 0.0579], ["Si", 0.3335, 0.0005, 0.058], ["Si", 0.1672, 0.166, 0.0582], ["Si", 0.3336, 0.5, 0.0579], ["Si", 0.5004, 0.8331, 0.0581], ["Si", 0.5015, 0.3339, 0.0575], ["Si", 0.6664, 0.666, 0.0576], ["Si", 0.8322, 0.9998, 0.0581], ["Si", 0.6673, 0.1668, 0.0578], ["Si", 0.8337, 0.5007, 0.0577], ["Si", 0.0001, 0.8334, 0.0583], ["Si", 0.0009, 0.3345, 0.0578], ["C", 0.1667, 0.5, 0.0725], ["C", 0.3333, 0.8333, 0.0725], ["C", 0.1667, 1.0, 0.0725], ["C", 0.3333, 0.3333, 0.0725], ["C", 0.5, 0.6667, 0.0725], ["C", 0.5, 0.1667, 0.0725], ["C", 0.6667, 0.5, 0.0725], ["C", 0.8333, 0.8333, 0.0725], ["C", 0.6667, 1.0, 0.0725], ["C", 0.8333, 0.3333, 0.0725], ["C", 0.0, 0.6667, 0.0725], ["C", 0.0, 0.1667, 0.0725], ["Si", 0.1667, 0.5, 0.1162], ["Si", 0.3333, 0.8333, 0.1162], ["Si", 0.1667, 1.0, 0.1162], ["Si", 0.3333, 0.3333, 0.1162], ["Si", 0.5, 0.6667, 0.1162], ["Si", 0.5, 0.1667, 0.1162], ["Si", 0.6667, 0.5, 0.1162], ["Si", 0.8333, 0.8333, 0.1162], ["Si", 0.6667, 1.0, 0.1162], ["Si", 0.8333, 0.3333, 0.1162], ["Si", 0.0, 0.6667, 0.1162], ["Si", 0.0, 0.1667, 0.1162], ["C", 0.1667, 0.6667, 0.1308], ["C", 0.3333, 0.0, 0.1308], ["C", 0.1667, 0.1667, 0.1308], ["C", 0.3333, 0.5, 0.1308], ["C", 0.5, 0.8333, 0.1308], ["C", 0.5, 0.3333, 0.1308], ["C", 0.6667, 0.6667, 0.1308], ["C", 0.8333, 0.0, 0.1308], ["C", 0.6667, 0.1667, 0.1308], ["C", 0.8333, 0.5, 0.1308], ["C", 0.0, 0.8333, 0.1308], ["C", 0.0, 0.3333, 0.1308], ["Si", 0.1667, 0.6667, 0.1744], ["Si", 0.3333, 0.0, 0.1744], ["Si", 0.1667, 0.1667, 0.1744], ["Si", 0.3333, 0.5, 0.1744], ["Si", 0.5, 0.8333, 0.1744], ["Si", 0.5, 0.3333, 0.1744], ["Si", 0.6667, 0.6667, 0.1744], ["Si", 0.8333, 0.0, 0.1744], ["Si", 0.6667, 0.1667, 0.1744], ["Si", 0.8333, 0.5, 0.1744], ["Si", 0.0, 0.8333, 0.1744], ["Si", 0.0, 0.3333, 0.1744], ["C", 1.0, 0.5, 0.1888], ["C", 0.1667, 0.8333, 0.1888], ["C", 0.0, 0.0, 0.1888], ["C", 0.1667, 0.3333, 0.1888], ["C", 0.3333, 0.6667, 0.1888], ["C", 0.3333, 0.1667, 0.1888], ["C", 0.5, 0.5, 0.1888], ["C", 0.6667, 0.8333, 0.1888], ["C", 0.5, 1.0, 0.1888], ["C", 0.6667, 0.3333, 0.1888], ["C", 0.8333, 0.6667, 0.1888], ["C", 0.8333, 0.1667, 0.1888], ["Si", 1.0, 0.5, 0.2325], ["Si", 0.1667, 0.8333, 0.2325], ["Si", 0.0, 0.0, 0.2325], ["Si", 0.1667, 0.3333, 0.2325], ["Si", 0.3333, 0.6667, 0.2325], ["Si", 0.3333, 0.1667, 0.2325], ["Si", 0.5, 0.5, 0.2325], ["Si", 0.6667, 0.8333, 0.2325], ["Si", 0.5, 1.0, 0.2325], ["Si", 0.6667, 0.3333, 0.2325], ["Si", 0.8333, 0.6667, 0.2325], ["Si", 0.8333, 0.1667, 0.2325], ["C", 0.1667, 0.6667, 0.247], ["C", 0.3333, 0.0, 0.247], ["C", 0.1667, 0.1667, 0.247], ["C", 0.3333, 0.5, 0.247], ["C", 0.5, 0.8333, 0.247], ["C", 0.5, 0.3333, 0.247], ["C", 0.6667, 0.6667, 0.247], ["C", 0.8333, 0.0, 0.247], ["C", 0.6667, 0.1667, 0.247], ["C", 0.8333, 0.5, 0.247], ["C", 0.0, 0.8333, 0.247], ["C", 0.0, 0.3333, 0.247], ["H", 0.1667, 0.6667, 0.2717], ["H", 0.3333, 0.0, 0.2717], ["H", 0.1667, 0.1667, 0.2717], ["H", 0.3333, 0.5, 0.2717], ["H", 0.5, 0.8333, 0.2717], ["H", 0.5, 0.3333, 0.2717], ["H", 0.6667, 0.6667, 0.2717], ["H", 0.8333, 0.0, 0.2717], ["H", 0.6667, 0.1667, 0.2717], ["H", 0.8333, 0.5, 0.2717], ["H", 0.0, 0.8333, 0.2717], ["H", 0.0, 0.3333, 0.2717], ["O", 0.6085, 0.6364, 0.7786], ["Y", 0.8734, 0.618, 0.8618], ["O", 0.6299, 0.8333, 0.6707], ["Ti", 0.4846, 0.756, 0.7012], ["O", 0.0911, 0.7342, 0.8422], ["Ti", 0.6559, 0.5313, 0.7016], ["O", 0.0768, 0.0613, 0.7989], ["O", 0.1677, 0.2439, 0.7323], ["N", 0.2093, 0.3921, 0.7919], ["O", 0.1822, 0.7293, 0.9068], ["O", 0.5135, 0.0304, 0.6708], ["O", 0.9346, 0.8725, 0.8482], ["Y", 0.2499, 0.6753, 0.8641], ["O", 0.0068, 0.1542, 0.8622], ["O", 0.3287, 0.1416, 0.6718], ["O", 0.8916, 0.9211, 0.7254], ["Ti", 0.8241, 0.1589, 0.8885], ["Ti", 0.321, 0.9941, 0.6995], ["O", 0.9005, 0.5418, 0.909], ["O", 0.7968, 0.1799, 0.7278], ["O", 0.3551, 0.6664, 0.9615], ["O", 0.3124, 0.3107, 0.8535], ["N", 0.9734, 0.994, 0.9619], ["O", 0.579, 0.0616, 0.7908], ["O", 0.9745, 0.8237, 0.9079], ["O", 0.6556, 0.014, 0.9052], ["O", 0.3359, 0.4731, 0.9093], ["O", 0.8837, 0.2263, 0.8002], ["Ti", 0.1846, 0.3311, 0.8755], ["O", 0.1733, 0.3112, 0.9625], ["O", 0.4826, 0.4845, 0.6709], ["N", 0.2966, 0.5449, 0.7226], ["O", 0.7961, 0.6659, 0.7312], ["O", 0.3849, 0.2689, 0.779], ["Ti", 0.242, 0.5469, 0.7639], ["O", 0.8132, 0.6577, 0.6723], ["O", 0.4486, 0.0526, 0.882], ["O", 0.4798, 0.4899, 0.96], ["Y", 0.9614, 0.13, 0.7022], ["O", 0.7107, 0.4007, 0.7243], ["Ti", 0.9856, 0.8317, 0.706], ["Y", 0.5302, 0.1395, 0.9296], ["O", 0.9902, 0.9796, 0.6711], ["O", 0.5817, 0.6558, 0.7147], ["N", 0.5058, 0.1246, 0.7263], ["O", 0.0241, 0.5135, 0.6704], ["Y", 0.8568, 0.0148, 0.8221], ["O", 0.4478, 0.282, 0.9053], ["Ti", 0.6998, 0.2626, 0.8187], ["Y", 0.878, 0.5555, 0.7612], ["Ti", 0.3977, 0.8966, 0.7969], ["O", 0.4998, 0.9918, 0.9637], ["O", 0.6573, 0.5825, 0.8494], ["Y", 0.4792, 0.469, 0.8133], ["O", 0.8628, 0.4312, 0.8301], ["O", 0.3521, 0.7184, 0.7825], ["O", 0.2045, 0.0341, 0.863], ["Ti", 0.5372, 0.285, 0.7484], ["O", 0.8869, 0.0114, 0.9093], ["O", 0.8616, 0.1897, 0.9619], ["N", 0.5837, 0.8765, 0.7352], ["O", 0.0079, 0.5275, 0.9615], ["Ti", 0.0518, 0.7136, 0.9318], ["O", 0.9887, 0.3121, 0.9116], ["O", 0.1651, 0.1933, 0.9102], ["O", 0.5424, 0.2656, 0.8374], ["O", 0.653, 0.6958, 0.9105], ["Ti", 0.6648, 0.196, 0.6968], ["O", 0.1648, 0.3193, 0.6723], ["Ti", 0.1958, 0.218, 0.7747], ["O", 0.329, 0.6756, 0.6686], ["O", 0.3329, 0.8259, 0.713], ["Ti", 0.1582, 0.6775, 0.6936], ["Ti", 0.0048, 0.1583, 0.9404], ["O", 0.1168, 0.4382, 0.8523], ["Ti", 0.8715, 0.3846, 0.9319], ["N", 0.7223, 0.1271, 0.8507], ["Ti", 0.398, 0.1838, 0.8673], ["Ti", 0.3437, 0.3251, 0.9345], ["Ti", 0.8243, 0.8311, 0.9368], ["Ti", 0.4711, 0.6618, 0.9308], ["O", 0.4517, 0.7507, 0.8956], ["O", 0.6784, 0.3497, 0.7821], ["O", 0.8155, 0.17, 0.6702], ["Ti", 0.0312, 0.3938, 0.811], ["O", 0.7376, 0.2709, 0.9036], ["O", 0.0314, 0.6764, 0.7226], ["O", 0.414, 0.5949, 0.8454], ["O", 0.9409, 0.7417, 0.7928], ["O", 0.8465, 0.6931, 0.9612], ["O", 0.4701, 0.3829, 0.7229], ["Ti", 0.5608, 0.963, 0.8678], ["Ti", 0.0338, 0.9914, 0.8809], ["O", 0.6637, 0.335, 0.6699], ["O", 0.6969, 0.3319, 0.9605], ["Ti", 0.311, 0.3957, 0.7046], ["O", 0.2539, 0.9336, 0.7941], ["N", 0.1542, 0.8289, 0.672], ["Ti", 0.6857, 0.0398, 0.757], ["O", 0.3525, 0.184, 0.9614], ["O", 0.7719, 0.948, 0.7763], ["O", 0.1643, 0.9679, 0.7221], ["O", 0.0564, 0.5126, 0.7769], ["Ti", 0.08, 0.8715, 0.8153], ["O", 0.1606, 0.8361, 0.9631], ["Ti", 0.7003, 0.7727, 0.7491], ["O", 0.4068, 0.8658, 0.8377], ["O", 0.6653, 0.8616, 0.8511], ["O", 0.6607, 0.8145, 0.9611], ["Ti", 0.5781, 0.684, 0.8678]]}, "definitions": "The barrier for holes is the channel's valence edge less the insulator's, and that for electrons is the insulator's conduction edge less the channel's. By our own rule, the glass's valence edge passes over one filled level for every 20 anions, which in oxides usually puts it 0.2 to 0.7 eV under the highest, and with nitrogen can put it further. Its conduction edge passes over up to as many empty levels that are spread over fewer than ten atoms.", "run_times": ["r²SCAN and HSE06 on the channel's crystal (8 atoms): 8 s on 16 vCPUs (Intel Xeon).", "melt, quench and vibrations of the glass with PET-MAD, 6 runs (104 atoms): 1,960 to 2,512 s each on 4 vCPUs (AMD EPYC).", "r²SCAN relaxation of the glass in the DFT code, 6 runs (104 atoms): 264 to 847 s each on 16 vCPUs (Intel Xeon).", "levels of the glass in the DFT code, once with HSE06 and twice with dielectric-dependent PBE0, 6 runs (104 atoms): 392 to 1,032 s each on 16 vCPUs (Intel Xeon).", "melt and quench of the insulator on the channel with PET-MAD, 10 runs (278 atoms): 1,164 to 3,029 s each on 16 vCPUs (AMD EPYC).", "r²SCAN relaxation of the stack in the DFT code, 10 runs (374 atoms): 220 to 716 s each on 16 vCPUs (Intel Xeon)."]}